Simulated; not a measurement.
{"series": "Knocking S off a monolayer of WS₂, from atom 32", "what_changes": "the kick's angle from the normal, at one azimuth", "about": "These values are gathered from the members' own records, and the series may have further members that aren't given here. A pair of members is compared in the methods that have both. The methods disagree on it if two put it in opposite orders, each by more than any stated margin, and it's otherwise too close to tell if one is within that margin. Signs are counted likewise. A percentage is null where the mean size is within the margin. Agreement between methods doesn't show that they're right.", "quantities": [{"quantity": "the least kick that takes it off, in eV", "methods_and_checks": ["Molecular dynamics in r²SCAN in VASP, on few k-points, with each threshold found to within 3%. Where surfaces are compared, each has one site, chosen for its few bonds to the host, and beside a foreign atom if any is. It needn't be the easiest site. A group's atoms all get the same velocity, and the threshold for a recoil of just one of them could be quite different. A sample was searched again in other functionals. Three thresholds in r²SCAN were checked against electron-beam damage. A threshold's largest part is the energy to free an atom, which was checked by 24 elements' cohesive energies, without zero-point or spin–orbit terms. In r²SCAN those are a mean of 0.36 eV (6%) off, and the differences between elements 0.51 eV (25%), of which 94% have the right sign. Those differences miss the mark of 20% that was set beforehand. The three thresholds meet theirs, which counts as a pass for a compound's bare sheet, though only one of them is such a sheet."], "members": [{"member": "0°", "r²SCAN": 6.45}, {"member": "25°", "r²SCAN": 6.44}, {"member": "50°", "note": "Its own record lists doubts.", "r²SCAN": 10.4, "PBEsol": 12.9, "RPBE": 10.4}]}, {"quantity": "the frozen removal energy, in eV", "methods_and_checks": ["In VASP, on few k-points. The energy to take the kicked atoms far away with every atom frozen, theirs and the slab's, as single points on the r²SCAN structure. The slab and the free atoms are each neutral, and each the lowest that a few starting spins led to. The other methods start from r²SCAN's electronic states, and only rVV10 has long-range dispersion. Nothing relaxes, so it's more than a desorption energy. It can't be measured."], "members": [{"member": "0°", "r²SCAN": 6.27, "r²SCAN+rVV10": 6.49, "PBEsol": 6.84, "RPBE": 5.58, "HSE06": 6.37}, {"member": "25°", "r²SCAN": 6.27, "r²SCAN+rVV10": 6.49, "PBEsol": 6.84, "RPBE": 5.58, "HSE06": 6.37}, {"member": "50°", "note": "Its own record lists doubts.", "r²SCAN": 6.27, "r²SCAN+rVV10": 6.49, "PBEsol": 6.84, "RPBE": 5.58, "HSE06": 6.37}], "agreement": {"margin": 0.1, "all methods": {"on_each_member's_sign": {"agree": 3, "disagree": 0}, "on_each_pair's_order": {"agree": 0, "disagree": 0, "too_close_to_tell": 3}}, "r²SCAN+rVV10 against r²SCAN": {"on_each_member's_sign": {"agree": 3, "disagree": 0}, "on_each_pair's_order": {"agree": 0, "disagree": 0, "too_close_to_tell": 3}, "mean_difference": 0.22, "mean_absolute_difference_as_percent_of_the_mean_size": 3.5, "mean_absolute_difference_in_changes_between_members_as_percent_of_their_mean_size": null}, "PBEsol against r²SCAN": {"on_each_member's_sign": {"agree": 3, "disagree": 0}, "on_each_pair's_order": {"agree": 0, "disagree": 0, "too_close_to_tell": 3}, "mean_difference": 0.57, "mean_absolute_difference_as_percent_of_the_mean_size": 9.1, "mean_absolute_difference_in_changes_between_members_as_percent_of_their_mean_size": null}, "RPBE against r²SCAN": {"on_each_member's_sign": {"agree": 3, "disagree": 0}, "on_each_pair's_order": {"agree": 0, "disagree": 0, "too_close_to_tell": 3}, "mean_difference": -0.69, "mean_absolute_difference_as_percent_of_the_mean_size": 11.0, "mean_absolute_difference_in_changes_between_members_as_percent_of_their_mean_size": null}, "HSE06 against r²SCAN": {"on_each_member's_sign": {"agree": 3, "disagree": 0}, "on_each_pair's_order": {"agree": 0, "disagree": 0, "too_close_to_tell": 3}, "mean_difference": 0.1, "mean_absolute_difference_as_percent_of_the_mean_size": 1.6, "mean_absolute_difference_in_changes_between_members_as_percent_of_their_mean_size": null}}}]}